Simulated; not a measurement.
{"formula": "SbI5Cl6", "space_group": "P-1", "property": "spin–orbit splittings at the band edges", "method": {"name": "r²SCAN with spin–orbit coupling", "program": "dft", "known_error": "In our tests on 11 semiconductors with no atom heavier than tellurium, r²SCAN's split-off energies were typically 5% under the measured ones (in Carrier and Wei, arXiv:cond-mat/0403409), while its gaps are usually too narrow, and its spin splittings have had only one test against measurement (Sakano et al., arXiv:1205.3005)."}, "notes": ["The bands, and so the gap, were made self-consistent with spin–orbit coupling, with no atom moved.", "The crystal has an inversion, which with time reversal keeps every level twofold, so no band's spins are split.", "Coordinates of k are in the reciprocal axes of the conventional cell."], "caution": "The crystal's structure or ground state is in some doubt; see the notes after the results.", "structure": {"cell": {"a": 7.601, "b": 7.601, "c": 8.011, "alpha": 89.38, "beta": 112.21, "gamma": 95.99}, "sites": [["Sb", "1a", 0, 0, 0], ["I", "1g", 0, 0.5, 0.5], ["I", "2i", 0.3803, 0.6131, 0.7624], ["I", "2i", 0.4439, 0.6697, 0.281], ["Cl", "2i", 0.0773, 0.3086, 0.0474], ["Cl", "2i", 0.2367, 0.9945, 0.8721], ["Cl", "2i", 0.2389, 0.9627, 0.3041]], "relaxed_in": "r²SCAN+rVV10", "starting_structure": "a calculated one from the Open Quantum Materials Database"}, "values": {"r²SCAN_gap_without_the_coupling_eV": 1.16, "r²SCAN_gap_with_the_coupling_eV": 1.09, "valence_top_at": "near k = (0.21, −0.08, 0.12)", "conduction_bottom_at": "near k = (−0.13, 0.1, 0.08)", "valence_spin_splitting_meV": 0, "valence_spin_splitting_coefficient_α_eV_Å": 0, "conduction_spin_splitting_meV": 0, "conduction_spin_splitting_coefficient_α_eV_Å": 0}, "ground_state": {"method": "r²SCAN+rVV10", "program": "dft", "energy_above_hull_meV_per_atom": 0, "magnetic_order": "none"}, "notes_on_the_results": {"notes": ["Without the coupling, neither edge is a threefold level that lies clear of the other bands, so no split-off energy is given.", "The remaining notes are on the crystal's structure and ground state.", "In our tests on crystals of molecules, so narrow a gap in r²SCAN+rVV10 was typically 25 to 40% narrower than HSE06's, which may itself be too narrow."]}, "run_times": {"this_property": ["r²SCAN single point (12 atoms, 3×3×3 k-mesh): 23 s on 4 vCPUs (Intel Xeon).", "r²SCAN single point (12 atoms, 100 k-points): 37 s on 16 vCPUs (Intel Xeon).", "r²SCAN single point with band energies, 2 runs (12 atoms, 3×3×3 k-mesh): 5 s (bands at 38 k-points) and 10 s (bands at 105 k-points) on 16 vCPUs (AMD EPYC).", "r²SCAN single point with band energies, 2 runs (12 atoms, 3×3×3 k-mesh, bands at 15 k-points): 30 to 32 s each on 4 vCPUs (Intel Xeon).", "r²SCAN+SOC single point with band energies (12 atoms, 3×3×3 k-mesh, with a search for the band edges over many further k-points): 16 s on 16 vCPUs (AMD EPYC).", "Together these used 24 vCPU-minutes."]}}